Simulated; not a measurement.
{"formula": "NaLiCd2Cl6", "space_group": "R3", "property": "Bader charges", "method": {"name": "r²SCAN, with Bader's analysis of the density", "program": "our DFT code", "known_error": "In our tests on over 100 crystals, our DFT code's and VASP's mean charges of an element differed by 0.01 e in the median, and by about 0.3 e at most, in perchlorates, where our DFT code's match a calculation with all the electrons."}, "notes": ["A Bader charge is not an oxidation state: in a salt it's usually smaller, and in an alloy it also counts how the atoms share the space.", "Our own script averages the atoms' charges, and gives any maximum of the density on a bond between two like atoms of a non-metal or metalloid to those atoms.", "The remaining notes are on the crystal's structure and ground state.", "The gap of a halide in r²SCAN is typically 25 to 35% too narrow, by our tests."], "values": {"mean_charges_e": {"Na": 0.88, "Li": 0.92, "Cd": 1.24, "Cl": -0.71}, "mean_basin_volumes_Å3": {"Na": 9.0, "Li": 3.8, "Cd": 16.2, "Cl": 30.8}}, "structure": {"cell": {"a": 6.655, "c": 18.063}, "sites": [["Na", "3a", 0, 0, 0], ["Li", "3a", 0, 0, 0.494], ["Cd", "3a", 0, 0, 0.2983], ["Cd", "3a", 0, 0, 0.8027], ["Cl", "9b", 0.016, 0.3474, 0.5626], ["Cl", "9b", 0.0162, 0.7078, 0.3997]], "relaxed_in": "r²SCAN", "starting_structure": "a calculated one from the Alexandria database"}, "ground_state": {"method": "r²SCAN", "program": "our DFT code", "energy_above_hull_meV_per_atom": 22, "magnetic_order": "none"}, "run_times": {"this_property": ["Our DFT code, r²SCAN single point with Bader charges (10 atoms, 196 k-points): 27 s on 4 vCPUs (Intel Xeon)."]}}